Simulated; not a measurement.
{"formula": "CuAs2O6", "space_group": "C2/m", "property": "band gap", "method": {"name": "HSE06, without phonons or spin–orbit coupling", "program": "dft", "known_error": "In our tests on nine magnetic oxides of copper, HSE06's gap was always wider than the measured one, by 1.4 eV on average."}, "notes": ["Whether the gap is direct is judged in the zone of the magnetic cell, which is twice as large as the crystal's primitive cell and folds its bands.", "Excitations within a partly filled d shell can absorb light far below this gap.", "The remaining notes are on the crystal's structure and ground state.", "r²SCAN can choose the wrong magnetic order, or give one to a crystal that really has none."], "caution": "The crystal's structure or ground state is in some doubt; see the notes after the results.", "structure": {"cell": {"a": 4.89, "b": 8.124, "c": 4.526, "beta": 96.08}, "sites": [["Cu", "2a", 0, 0, 0], ["As", "4h", 0, 0.334, 0.5], ["O", "4i", 0.3878, 0, 0.7229], ["O", "8j", 0.1623, 0.1807, 0.2749]], "relaxed_in": "r²SCAN", "starting_structure": "a calculated one, made by putting other elements into a structure from the Materials Project or the Crystallography Open Database and relaxing it with the learned potential PET-OMat"}, "values": {"band_gap_eV": 3.65, "gap_type": "indirect", "least_direct_gap_eV": 3.69, "sizes_of_the_largest_moments_within_atomic_spheres_μB": {"Cu": 0.81}}, "ground_state": {"method": "r²SCAN", "program": "dft", "energy_above_hull_meV_per_atom": 0, "band_gap_eV": 0.87, "magnetic_order": "antiferromagnetic"}, "notes_on_the_results": {"notes": ["The remaining notes are on the crystal's structure and ground state.", "The crystal's relaxation began in space group P-31m with 9 atoms in the primitive cell, and didn't keep that symmetry.", "Learned potentials relaxed some other structures of this formula and put them higher, and DFT didn't calculate them, so one may still be lower.", "Against the structure on which the magnetic orders were first compared, the lowest one's relaxation strains the crystal by up to 6.8% and shifts atoms by up to 0.12 Å."]}, "run_times": {"this_property": ["HSE06 single point with band energies (18 atoms, 40 k-points, bands at 7 k-points, spin-polarised): 34 s on 16 vCPUs (AMD EPYC)."]}}